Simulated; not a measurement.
{"formula": "Hf3IrGa3", "space_group": "Cmcm", "property": "electric field gradients and quadrupole couplings", "method": {"name": "r²SCAN", "program": "dft", "known_error": "These runs use's own PAW data, which differ from the ground state's."}, "notes": ["The gradients are for atoms at rest. Vzz is the tensor's principal value of largest size. A coupling is the size of eQVzz/h, for the isotope's tabulated quadrupole moment Q (Stone, IAEA, INDC(NDS)-0833, 2021). A site's number counts its element's sites in the structure's order.", "Spin–orbit coupling is left out, which can move the gradients at and beside Hf and Ir. In our tests it moved some heavy elements' by next to nothing, and Bi's in Bi₂Se₃ by over half."], "values": {"sites": {"Hf1": {"Vzz_1e21_V_per_m2": -3.58, "asymmetry": 0.16, "isotope": "177Hf", "quadrupole_coupling_size_MHz": 291, "highest_NQR_line_MHz": 62.3}, "Hf2": {"Vzz_1e21_V_per_m2": 6.94, "asymmetry": 0.34, "isotope": "177Hf", "quadrupole_coupling_size_MHz": 566, "highest_NQR_line_MHz": 120}, "Ir": {"Vzz_1e21_V_per_m2": -12.3, "asymmetry": 0.11, "Vzz_axis": "at 78° to its shortest bond (to Ga)", "isotope": "191Ir", "quadrupole_coupling_size_MHz": 244, "highest_NQR_line_MHz": 122}, "Ga1": {"Vzz_1e21_V_per_m2": -2.25, "asymmetry": 0.61, "isotope": "69Ga", "quadrupole_coupling_size_MHz": 9.3, "highest_NQR_line_MHz": 4.93}, "Ga2": {"Vzz_1e21_V_per_m2": 2.48, "asymmetry": 0.35, "isotope": "69Ga", "quadrupole_coupling_size_MHz": 10.3, "highest_NQR_line_MHz": 5.23}}}, "structure": {"cell": {"a": 3.761, "b": 10.012, "c": 13.063}, "sites": [["Hf", "4c", 0, 0.0096, 0.25], ["Hf", "8f", 0, 0.3099, 0.0975], ["Ir", "4a", 0, 0, 0], ["Ga", "4c", 0, 0.7411, 0.25], ["Ga", "8f", 0, 0.4086, 0.6034]], "relaxed_in": "r²SCAN", "starting_structure": "a calculated one from the Alexandria database"}, "ground_state": {"method": "r²SCAN", "program": "dft", "energy_above_hull_meV_per_atom": 89, "magnetic_order": "none"}, "notes_on_the_results": {"notes": ["Among the atoms of Ir, Vzz lies along 2 different directions.", "By Löwdin's projections in the DFT code, Ir's d orbitals hold 7.94 electrons, and dxy + dx²−y² − (dxz + dyz)/2 − dz² is −0.08, with z along the axis of Vzz. These counts move charge from anions to cations, so they compare only between sites with like neighbours, and to about 0.03 electron. A positive imbalance makes Vzz more positive, but uneven p orbitals, which aren't counted, often outweigh it.", "The gradient at Ir is less sure than the known error says.", "At Hf1, Hf2, Ga1 and Ga2, a coarser mesh of k-points may change the gradient by up to a quarter, or by 0.04 × 10²¹ V/m² where it is small."]}, "run_times": {"this_property": ["r²SCAN single point with electric field gradients (14 atoms, 864 k-points): 91 s on 4 vCPUs (Intel Xeon).", "r²SCAN single point with electric field gradients on a coarser k-mesh as a check (14 atoms, 450 k-points): 48 s on 4 vCPUs (Intel Xeon).", "r²SCAN single point (14 atoms, 450 k-points): 62 s on 16 vCPUs (Intel Xeon).", "Together these used 26 vCPU-minutes."]}}